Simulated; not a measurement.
{"material": "amorphous SiO₂/largely crystalline HfO₂ with an oxide layer of 75% V and 25% Mg", "family": "dipole layers between amorphous silica and largely crystalline hafnia", "design": {"dopant": "Mg", "codopant": "V", "share": 75}, "added_cations_1e14_per_cm2": {"Mg": 1.81, "V": 5.44}, "method": "Learned potentials made this structure. NEP89 quenched the two films, and PET-MAD relaxed them, and then, with every mass set to 25 u, melted the middle of the stack at 5000 K, held it at 3200 K for 4.5 ps, cooled it to 1400 K in 9 ps and then to 100 K, and relaxed it. r²SCAN at 500 eV (PAW, Γ point, dipole correction) then relaxed it for up to 12 steps, towards 0.12 eV/Å. Atoms tagged 0 stayed where the potentials put them, and those tagged 2 moved as one body. The undoped stacks' and crystalline oxides' values were calculated beforehand in the DFT code, with the same PAW files. A threshold shift is the vacuum step of a blank, which is the same stack with a layer of HfO₂, less this stack's.", "check_against_measurements": "This method missed its check: for six elements, differences between mean shifts were 0.32 V off, where 0.25 was allowed and predicting no change gives 0.44. That supports a large change's direction, and not its size. The other quantities are unchecked. No measured shift was compared for V.", "limits": "There is no silicon channel, gate metal or fixed charge, and the layer was put at the interface by hand. The potentials have no explicit long-range electrostatics. PET-MAD's energies favour large dipoles more than r²SCAN's do, so it probably exaggerates differences between layers. The slab's free faces can set its gap. The melt's height is fixed by an assumed volume for each oxide, which the added thickness mostly repeats.", "note": "This is one small glass. Its step scatters from glass to glass by 0.6 to 1.2 V, depending on the layer, so only the mean of many is a prediction. A state's shares are as the DFT code divides it among the atoms, and another division would give other shares.", "zero_of_the_shifts": "The blank only adds HfO₂ to HfO₂, which should shift nothing, yet its vacuum step lies 0.26 ± 0.05 V from that of the stack with no layer, for an unknown cause. So the zero of these shifts is unsure by about that much, and those from the blank were mostly more negative than the measured ones. This layer's mean shift is negative from the blank and positive from the stack with no layer, so the calculation doesn't show which way it moves a threshold.", "threshold_shift_of_all_cells_V": {"mean": -0.154, "standard_error": 0.07, "cells": 122, "mean_from_the_stack_with_no_layer": 0.121}, "r2SCAN": {"vacuum_step_hafnia_less_silica_eV": -1.534, "slab_gap_eV": 1.869, "highest_filled_state_shares": {"Si": 0.01, "O": 0.94, "Hf": 0.03, "V": 0.02, "Mg": 0.0}, "lowest_empty_state_shares": {"Si": 0.0, "O": 0.24, "Hf": 0.02, "V": 0.73, "Mg": 0.0}, "threshold_shift_V": -0.488, "largest_force_left_eV_per_angstrom": 0.615, "dopants": {"Mg": {"effective_coordination_number": 3.82, "oxygen_bond_angstrom": 1.986, "share_of_its_oxygens_on_Si": 0.12, "share_of_its_oxygens_on_Hf": 0.5}, "V": {"effective_coordination_number": 4.23, "oxygen_bond_angstrom": 1.761, "share_of_its_oxygens_on_Si": 0.04, "share_of_its_oxygens_on_Hf": 0.67}}, "Si_O_Si_bridges": 46, "oxygens_on_one_Si": 4, "O_O_bonds": 0}, "structure_from_the_learned_potentials": {"cell_angstrom": [10.5, 10.5, 30.0], "elements": "Si O Si O Si O Si Si O O O Si O Si O O O Si O O O O Si O Si O O O O Si O O O O O O Si Si Si Si Si O O O O O Si O O O O O O O O O Si O O O Si Si O O O Si O Si O O Si Si O O Hf Hf O O Hf O Hf O O O O Hf Hf O Hf O Hf O O Hf O O O O O Hf O Hf O O O O Hf O O O O Hf O O Hf O O Hf Hf O O Hf O Hf Hf O Hf O O O Hf O O O Hf O O O O O O Hf Hf O O O O V O O O O O Mg O V V O O V O V O O O V O Mg O", "tags": "0101000011111101111111011001100100101110100001111000001000010100110100101212211221211221122211122111212111112212111122111222121212212212221212221111111111111111111111111", "positions_angstrom": [[3.743, 9.258, 7.541], [5.219, 4.233, 10.859], [0.996, 9.025, 6.7], [3.924, 2.07, 11.321], [5.669, 6.847, 7.707], [3.729, 0.395, 7.755], [1.188, 6.043, 6.38], [9.689, 3.949, 6.149], [8.454, 9.481, 13.009], [2.191, 8.404, 12.61], [9.498, 4.37, 12.782], [8.729, 1.38, 9.616], [1.283, 7.52, 10.332], [1.683, 4.332, 11.005], [6.398, 7.084, 9.132], [8.287, 6.726, 13.417], [5.379, 8.236, 17.413], [9.686, 5.884, 13.458], [0.304, 4.635, 10.204], [8.99, 0.219, 10.719], [6.675, 8.09, 20.376], [1.576, 3.015, 11.971], [3.985, 4.706, 6.502], [9.002, 1.668, 12.935], [2.909, 2.226, 12.594], [5.349, 4.508, 5.576], [6.988, 3.467, 7.41], [8.786, 2.759, 10.55], [2.636, 0.651, 12.965], [10.188, 5.199, 8.815], [9.614, 4.097, 7.776], [0.291, 10.256, 12.684], [8.946, 6.193, 9.099], [3.477, 3.138, 6.74], [2.21, 5.636, 11.868], [4.702, 2.614, 8.822], [6.234, 4.638, 12.028], [7.8, 8.038, 12.593], [4.181, 3.208, 10.206], [4.295, 1.884, 7.437], [8.706, 3.088, 12.163], [2.595, 9.152, 6.392], [4.532, 5.652, 7.752], [8.241, 4.316, 5.444], [0.747, 9.041, 8.31], [2.803, 3.998, 9.885], [1.496, 7.098, 11.875], [8.041, 7.895, 10.992], [0.038, 6.845, 12.465], [8.18, 1.117, 6.405], [0.695, 7.567, 6.033], [9.844, 1.242, 8.415], [0.072, 10.287, 6.212], [0.232, 5.026, 5.563], [1.843, 10.074, 10.606], [2.716, 5.594, 5.977], [6.854, 4.629, 6.258], [5.634, 1.477, 6.625], [7.288, 1.22, 8.816], [7.123, 3.341, 12.605], [9.772, 1.103, 6.763], [9.296, 0.166, 12.32], [5.046, 8.304, 7.205], [3.22, 8.6, 8.934], [7.301, 5.497, 11.146], [7.679, 6.637, 10.04], [6.85, 6.189, 6.768], [1.75, 8.841, 9.553], [0.929, 5.877, 7.991], [10.278, 2.436, 5.965], [1.801, 9.973, 12.236], [7.044, 1.832, 7.32], [4.385, 6.655, 19.148], [3.003, 3.026, 22.544], [5.367, 2.056, 17.501], [1.754, 6.518, 24.13], [5.858, 4.773, 24.554], [4.238, 0.472, 17.011], [2.742, 10.044, 20.466], [0.608, 4.769, 24.556], [1.755, 3.02, 24.13], [9.007, 4.564, 17.592], [8.253, 3.02, 22.544], [4.151, 3.26, 18.704], [5.206, 2.829, 15.738], [9.666, 8.268, 23.026], [7.005, 3.021, 24.131], [7.307, 1.411, 16.944], [2.919, 3.06, 20.365], [0.61, 8.269, 24.55], [4.417, 8.272, 23.026], [5.532, 10.022, 22.74], [4.17, 4.713, 20.874], [5.478, 4.895, 19.144], [1.698, 4.93, 20.338], [0.61, 1.271, 24.553], [8.252, 6.524, 22.544], [9.513, 1.093, 20.874], [7.74, 3.741, 15.768], [1.31, 6.591, 16.154], [3.051, 4.774, 24.502], [8.146, 6.452, 20.4], [0.28, 6.517, 22.74], [7.204, 9.352, 15.542], [3.931, 1.226, 20.756], [4.121, 8.435, 20.945], [7.774, 9.948, 20.456], [9.242, 8.335, 20.906], [0.283, 3.021, 22.74], [3.001, 10.02, 22.542], [0.236, 8.03, 17.122], [9.667, 4.769, 23.027], [7.766, 6.615, 15.988], [6.738, 3.245, 18.636], [0.075, 4.6, 18.977], [1.304, 5.409, 17.657], [8.302, 1.274, 24.502], [1.754, 10.019, 24.127], [10.432, 8.445, 18.962], [1.311, 2.788, 19.032], [1.63, 8.13, 20.167], [9.668, 1.271, 23.026], [5.859, 1.271, 24.556], [7.003, 6.521, 24.129], [7.872, 2.997, 20.408], [3.052, 8.271, 24.501], [2.871, 6.552, 20.472], [3.051, 1.272, 24.495], [8.85, 9.739, 18.736], [8.299, 4.772, 24.499], [4.417, 4.772, 23.027], [9.374, 4.631, 20.818], [8.302, 8.271, 24.502], [8.251, 10.022, 22.545], [4.39, 4.56, 14.899], [5.531, 3.021, 22.742], [3.002, 6.521, 22.544], [5.86, 8.274, 24.553], [6.991, 1.28, 20.7], [0.278, 10.02, 22.74], [6.234, 10.006, 18.946], [4.419, 1.271, 23.024], [7.005, 10.021, 24.131], [5.531, 6.523, 22.739], [1.505, 1.406, 21.003], [9.791, 6.534, 19.216], [9.387, 2.593, 18.965], [6.141, 9.584, 14.304], [5.603, 5.123, 16.8], [10.453, 5.87, 14.862], [3.747, 9.413, 18.817], [3.477, 3.148, 13.77], [2.971, 5.785, 15.307], [6.814, 2.372, 14.577], [1.003, 10.409, 19.105], [7.388, 5.385, 16.868], [5.256, 8.534, 19.188], [6.813, 4.788, 20.704], [4.558, 9.268, 15.015], [8.606, 2.783, 17.05], [6.211, 0.676, 13.834], [0.351, 1.397, 19.726], [9.854, 2.142, 16.327], [5.521, 5.176, 13.365], [6.257, 8.338, 13.016], [4.068, 9.235, 16.7], [2.671, 8.386, 16.535], [7.557, 9.985, 17.318], [7.141, 6.103, 18.586]]}, "structure_after_r2SCAN": {"cell_angstrom": [10.5, 10.5, 30.0], "elements": "Si O Si O Si O Si Si O O O Si O Si O O O Si O O O O Si O Si O O O O Si O O O O O O Si Si Si Si Si O O O O O Si O O O O O O O O O Si O O O Si Si O O O Si O Si O O Si Si O O Hf Hf O O Hf O Hf O O O O Hf Hf O Hf O Hf O O Hf O O O O O Hf O Hf O O O O Hf O O O O Hf O O Hf O O Hf Hf O O Hf O Hf Hf O Hf O O O Hf O O O Hf O O O O O O Hf Hf O O O O V O O O O O Mg O V V O O V O V O O O V O Mg O", "tags": "0101000011111101111111011001100100101110100001111000001000010100110100101212211221211221122211122111212111112212111122111222121212212212221212221111111111111111111111111", "positions_angstrom": [[3.743, 9.258, 7.541], [5.053, 4.251, 10.845], [0.996, 9.025, 6.7], [3.821, 1.976, 11.214], [5.669, 6.847, 7.707], [3.729, 0.395, 7.755], [1.188, 6.043, 6.38], [9.689, 3.949, 6.149], [8.306, 9.452, 12.98], [2.082, 8.319, 12.601], [9.32, 4.305, 12.753], [8.722, 1.353, 9.605], [1.262, 7.444, 10.312], [1.609, 4.254, 10.967], [6.398, 7.084, 9.132], [8.205, 6.715, 13.376], [4.748, 7.865, 17.021], [9.552, 5.798, 13.431], [0.234, 4.621, 10.212], [8.954, 0.176, 10.693], [6.054, 7.736, 20.062], [1.441, 2.894, 11.86], [3.985, 4.706, 6.502], [8.827, 1.602, 12.906], [2.778, 2.108, 12.462], [5.349, 4.508, 5.576], [6.988, 3.467, 7.41], [8.746, 2.724, 10.531], [2.536, 0.565, 12.922], [10.188, 5.199, 8.815], [9.614, 4.097, 7.776], [0.177, 10.189, 12.69], [8.946, 6.193, 9.099], [3.477, 3.138, 6.74], [2.158, 5.538, 11.845], [4.702, 2.614, 8.822], [6.107, 4.629, 11.982], [7.74, 8.0, 12.511], [4.09, 3.175, 10.17], [4.295, 1.884, 7.437], [8.56, 3.021, 12.129], [2.595, 9.152, 6.392], [4.532, 5.652, 7.752], [8.241, 4.316, 5.444], [0.747, 9.041, 8.31], [2.7, 3.926, 9.82], [1.432, 7.0, 11.86], [8.117, 7.851, 10.948], [-0.007, 6.717, 12.482], [8.18, 1.117, 6.405], [0.695, 7.567, 6.033], [9.844, 1.242, 8.415], [0.072, 10.287, 6.212], [0.232, 5.026, 5.563], [1.752, 10.001, 10.614], [2.716, 5.594, 5.977], [6.854, 4.629, 6.258], [5.634, 1.477, 6.625], [7.288, 1.22, 8.816], [6.949, 3.261, 12.476], [9.772, 1.103, 6.763], [9.189, 0.114, 12.303], [5.046, 8.304, 7.205], [3.22, 8.6, 8.934], [7.196, 5.483, 11.116], [7.67, 6.608, 10.021], [6.85, 6.189, 6.768], [1.735, 8.781, 9.551], [0.929, 5.877, 7.991], [10.278, 2.436, 5.965], [1.681, 9.878, 12.236], [7.044, 1.832, 7.32], [3.891, 6.337, 18.814], [2.383, 2.666, 22.185], [4.934, 1.698, 17.204], [1.134, 6.158, 23.772], [5.238, 4.412, 24.196], [3.854, 0.117, 16.569], [2.154, 9.695, 20.116], [-0.012, 4.409, 24.198], [1.135, 2.66, 23.772], [8.668, 4.263, 17.298], [7.632, 2.659, 22.186], [3.671, 2.881, 18.376], [4.829, 2.578, 15.521], [9.046, 7.908, 22.668], [6.384, 2.66, 23.772], [6.895, 1.082, 16.686], [2.374, 2.695, 20.031], [-0.01, 7.909, 24.192], [3.797, 7.912, 22.667], [4.912, 9.662, 22.382], [3.565, 4.386, 20.477], [4.948, 4.552, 18.801], [1.079, 4.463, 20.264], [-0.01, 0.91, 24.195], [7.632, 6.163, 22.185], [8.929, 0.808, 20.522], [7.336, 3.442, 15.51], [1.035, 6.424, 16.18], [2.431, 4.414, 24.144], [7.54, 6.127, 20.09], [-0.34, 6.157, 22.382], [6.706, 9.026, 15.253], [3.364, 0.873, 20.436], [3.535, 8.091, 20.555], [7.135, 9.574, 20.11], [8.608, 7.996, 20.58], [-0.338, 2.66, 22.381], [2.381, 9.66, 22.184], [-0.266, 7.74, 16.916], [9.047, 4.408, 22.669], [7.425, 6.29, 15.763], [6.27, 2.968, 18.276], [-0.419, 4.344, 18.838], [1.091, 5.517, 17.991], [7.682, 0.914, 24.143], [1.133, 9.659, 23.769], [9.868, 8.142, 18.737], [0.766, 2.476, 18.678], [1.026, 7.851, 19.972], [9.047, 0.911, 22.668], [5.239, 0.91, 24.197], [6.383, 6.161, 23.771], [7.306, 2.623, 20.061], [2.432, 7.91, 24.142], [2.197, 6.136, 19.984], [2.431, 0.912, 24.137], [8.298, 9.418, 18.458], [7.678, 4.412, 24.14], [3.797, 4.412, 22.668], [8.792, 4.271, 20.465], [7.682, 7.911, 24.144], [7.631, 9.662, 22.186], [4.145, 4.443, 14.782], [4.911, 2.661, 22.383], [2.382, 6.161, 22.185], [5.24, 7.913, 24.194], [6.377, 0.925, 20.272], [-0.342, 9.659, 22.382], [5.667, 9.588, 18.546], [3.799, 0.91, 22.666], [6.385, 9.661, 23.773], [4.911, 6.162, 22.38], [0.927, 1.072, 20.659], [9.24, 6.211, 18.975], [8.842, 2.234, 18.623], [5.707, 9.33, 13.985], [5.217, 4.857, 16.554], [10.243, 5.67, 14.863], [3.157, 9.105, 18.444], [3.35, 3.089, 13.567], [2.642, 5.5, 15.354], [6.364, 2.178, 14.254], [0.434, 10.097, 18.754], [7.041, 5.047, 16.622], [4.615, 8.165, 18.865], [6.23, 4.425, 20.388], [4.107, 8.872, 14.565], [8.194, 2.426, 16.764], [5.795, 0.444, 13.589], [-0.211, 1.081, 19.378], [9.428, 1.785, 16.024], [5.403, 5.124, 13.339], [6.129, 8.197, 12.684], [3.604, 8.925, 16.251], [2.108, 8.212, 16.092], [7.083, 9.661, 17.003], [6.667, 5.766, 18.292]]}, "run_times": ["melt and quench of 2 cells with the learned potential PET-MAD, 64 runs (169 atoms): 4,422 to 5,879 s each on 4 vCPUs (AMD EPYC).", "r²SCAN relaxation, 128 runs (169 atoms): 109 to 1,428 s each on 16 vCPUs (AMD EPYC, Intel Xeon).", "HSE06 single point, 4 runs (169 atoms): 686 to 1,022 s each on 16 vCPUs (AMD EPYC)."]}